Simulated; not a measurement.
{"formula": "Sr6Ag5Ga", "space_group": "Immm", "property": "orbital make-up of the electronic states", "method": {"name": "r²SCAN, with Löwdin's projections of the states", "program": "our DFT code", "known_error": "In our tests on 61 crystals, our DFT code and VASP agreed within 0.05 eV on a centre and 1 point on a share nine times in ten, but another choice of orbitals often changes a share by 10 to 60% of itself, and typically moves a centre by 0.1 eV, or by 0.3 for an early metal's d and 0.7 for a metal's p."}, "notes": ["Our DFT code projects the states on free atoms' orbitals, made orthogonal by Löwdin's method, and our own script averages over energy, so counts and shares are approximate.", "A shell's centre is the mean energy of the middle 80% of its filled states, over all its element's atoms, and its marks are the means around their 10% and 90% points. Its count includes its share of the bonds, so a formally empty shell has one too.", "Energies are from the Fermi level, and states are counted down to −12 eV, or −17 for Ga 4s and Ga 4p. A shell may have gaps between its marks, so its centre is a mean and needn't be a level. Weight in a distant band can pull a mark far out, and the centre too.", "Densities of states are of both spins, and are converged to about 5%, except beside narrow peaks and in dips. Those at the Fermi level are averaged over about 0.1 eV, so beside a steep edge they take in its tail.", "The rest of the states lies in shells that aren't named, such as most elements' outer s, or in no orbital, as between the atoms. Most metals' empty p shells aren't projected on, so their neighbours' counts and shares take in part of that weight.", "The empty d shell of Sr is projected on for the shares, and not for the counts.", "The d shell of Sr is wide enough to take in part of the neighbours' states, so its weight at the Fermi level can be too high."], "values": {"filled_shells": {"Ag 4d": {"electrons_per_atom": 9.9, "centre_eV": -4.88, "lower_mark_eV": -5.1, "upper_mark_eV": -4.7}, "Ga 4s": {"electrons_per_atom": 1.7, "centre_eV": -5.66, "lower_mark_eV": -6.2, "upper_mark_eV": -3.2}, "Ga 4p": {"electrons_per_atom": 3.2, "centre_eV": -0.94, "lower_mark_eV": -2.8, "upper_mark_eV": -0.2}}, "states_at_the_fermi_level_per_eV_per_atom": 0.74, "mean_states_per_eV_per_atom_in_ranges_from_the_fermi_level": {"−1.5 to 0 eV": 0.43, "−0.3 to 0 eV": 0.65, "0 to 0.3 eV": 0.68, "0 to 1.5 eV": 0.6}, "shares_at_the_fermi_level_percent": {"Sr 4d": 56, "Ga 4p": 12, "Ag 4d": 2, "the rest": 30}, "states_at_the_fermi_level_per_eV_per_atom_of_its_element": {"Sr 4d": 0.83, "Ag 4d": 0.036, "Ga 4s": 0.03, "Ga 4p": 1.08}}, "structure": {"cell": {"a": 5.498, "b": 7.794, "c": 16.547}, "sites": [["Sr", "4g", 0, 0.2542, 0], ["Sr", "8l", 0, 0.2477, 0.3352], ["Ag", "2b", 0, 0.5, 0.5], ["Ag", "4i", 0, 0, 0.1668], ["Ag", "4j", 0.5, 0, 0.3332], ["Ga", "2c", 0.5, 0.5, 0]], "relaxed_in": "r²SCAN", "starting_structure": "a calculated one from the Alexandria database"}, "ground_state": {"method": "r²SCAN", "program": "our DFT code", "energy_above_hull_meV_per_atom": 65, "magnetic_order": "none"}, "notes_on_the_results": {"notes": ["Within 1.5 eV of the Fermi level the density of states, per eV and atom and averaged over about 0.1 eV, is highest (0.74) at the Fermi level. Within 1.5 eV of the Fermi level it is lowest (0.20) at the lower end of that range."]}, "run_times": {"this_property": ["Our DFT code, r²SCAN single point with density of states, 2 runs (12 atoms, 7×7×7 k-mesh, 13×13×13 k-mesh for the density of states): 62 to 75 s each on 16 vCPUs (AMD EPYC).", "Of these, the runs added for the analysis of the shells (methods run: r²SCAN) used 17 vCPU-minutes.", "Of these, the runs added for the analysis of the Fermi level (methods run: r²SCAN) used 20 vCPU-minutes.", "A calculation may also rest on runs that weren't added for it."]}}